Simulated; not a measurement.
{"formula": "Y2RhIrIn4", "space_group": "Amm2", "property": "electric field gradients and quadrupole couplings", "method": {"name": "r²SCAN", "program": "dft", "known_error": "These runs use's own PAW data, which differ from the ground state's."}, "notes": ["The gradients are for atoms at rest. Vzz is the tensor's principal value of largest size. A coupling is the size of eQVzz/h, for the isotope's tabulated quadrupole moment Q (Stone, IAEA, INDC(NDS)-0833, 2021). A site's number counts its element's sites in the structure's order.", "Spin–orbit coupling is left out, which can move the gradients at and beside Ir and In. In our tests it moved some heavy elements' by next to nothing, and Bi's in Bi₂Se₃ by over half."], "caution": "Some of these results are doubtful; see the notes after them.", "structure": {"cell": {"a": 7.875, "b": 4.331, "c": 10.201}, "sites": [["Y", "2a", 0, 0, 0], ["Y", "2b", 0.5, 0, 0.1392], ["Rh", "2a", 0, 0, 0.2847], ["Ir", "2b", 0.5, 0, 0.8486], ["In", "4c", 0.198, 0, 0.7114], ["In", "4c", 0.2994, 0, 0.4241]], "relaxed_in": "r²SCAN", "starting_structure": "a calculated one from the Open Quantum Materials Database"}, "values": {"sites": {"Y1": {"Vzz_1e21_V_per_m2": 8.46, "asymmetry": 0.8}, "Y2": {"Vzz_1e21_V_per_m2": 10.2, "asymmetry": 0.89}, "Rh": {"Vzz_1e21_V_per_m2": 4.0, "asymmetry": 0.64}, "Ir": {"Vzz_1e21_V_per_m2": -8.95, "asymmetry": 0.5, "Vzz_axis": "along b", "isotope": "191Ir", "quadrupole_coupling_size_MHz": 177, "highest_NQR_line_MHz": 91.8}, "In1": {"Vzz_1e21_V_per_m2": 9.05, "asymmetry": 0.45, "isotope": "115In", "quadrupole_coupling_size_MHz": 169, "highest_NQR_line_MHz": 27.7}, "In2": {"Vzz_1e21_V_per_m2": 9.48, "asymmetry": 0.21, "isotope": "115In", "quadrupole_coupling_size_MHz": 177, "highest_NQR_line_MHz": 29.4}}}, "ground_state": {"method": "r²SCAN", "program": "dft", "energy_above_hull_meV_per_atom": 2, "magnetic_order": "none"}, "notes_on_the_results": {"notes": ["By Löwdin's projections in the DFT code, Ir's d orbitals hold 8.22 electrons, and dxy + dx²−y² − (dxz + dyz)/2 − dz² is −0.03, with z along the axis of Vzz. These counts move charge from anions to cations, so they compare only between sites with like neighbours, and to about 0.03 electron. A positive imbalance makes Vzz more positive, but uneven p orbitals, which aren't counted, often outweigh it.", "The gradient at Ir is less sure than the known error says.", "At Y1, Y2, Rh, In1 and In2, a coarser mesh of k-points may change the gradient by up to a quarter, or by 0.04 × 10²¹ V/m² where it is small.", "Where the asymmetry is near 1, Vzz's sign and axis say little."]}, "run_times": {"this_property": ["r²SCAN single point with electric field gradients (8 atoms, 2,240 k-points): 4.3 min on 4 vCPUs (Intel Xeon).", "r²SCAN single point with electric field gradients on a coarser k-mesh as a check (8 atoms, 1,024 k-points): 55 s on 4 vCPUs (Intel Xeon).", "r²SCAN single point (8 atoms, 540 k-points): 37 s on 4 vCPUs (AMD EPYC).", "Together these used 23 vCPU-minutes."]}}